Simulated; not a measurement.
{"formula": "BaLa2S4", "space_group": "I-42d", "property": "second-order optical susceptibility", "method": {"name": "r²SCAN perturbation theory to third order, for the electrons at low frequency with the ions held, on the structure from r²SCAN+rVV10", "program": "The DFT code, with our own scripts for the figures over directions", "known_error": "In our tests on 17 crystals with gaps over 1.5 eV in r²SCAN, a main entry was typically 15% from the one measured with infrared light and at worst 3 times it, in NaNO₂, and small entries were far rougher."}, "notes": ["The response has local fields but no excitons, and keeps r²SCAN's own gap, which is about 2.5 eV on its k-mesh, though a mesh can miss the band edges.", "d is half of χ⁽²⁾, in Voigt's notation with x, y and z along a, b and c. Symmetry, and Kleinman's at low frequency, gives the entries that aren't listed, and all change sign in the inverted crystal.", "A powder's d is Kurtz and Perry's root mean square over orientations, which ignores phase matching. The largest d is a size, without its sign.", "Miller's ratio is the powder's d over the cube of the mean linear susceptibility.", "A direction in square brackets is a lattice vector's.", "The remaining notes are on the crystal's structure and ground state.", "The gap in r²SCAN+rVV10 is typically 20 to 30% too narrow, by our tests."], "values": {"powder_d_pm_per_V": 4.61, "largest_d_with_pump_and_harmonic_polarised_alike_pm_per_V": 6.29, "light_polarised_for_that_d": "along [111]", "d_pm_per_V": {"d14": 5.45}, "refractive_indices_for_light_polarised": {"across c": 2.573, "along c": 2.546}, "miller_ratio_pm_per_V": 0.027}, "structure": {"cell": {"a": 8.939, "c": 8.878}, "sites": [["Ba", "4a", 0, 0, 0], ["La", "8d", 0.3734, 0.25, 0.125], ["S", "16e", 0.0774, 0.1692, 0.3119]], "relaxed_in": "r²SCAN+rVV10", "starting_structure": "a calculated one from the Materials Project"}, "ground_state": {"method": "r²SCAN+rVV10", "program": "dft", "energy_above_hull_meV_per_atom": 0, "magnetic_order": "none"}, "run_times": {"this_property": ["r²SCAN DFPT Raman tensors and χ⁽²⁾ with their ground state (14 atoms, 3×3×3 k-mesh, further k-points of its own for the field's response): 2.0 min on 16 vCPUs (Intel Xeon)."]}}